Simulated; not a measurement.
{"formula": "CrOSe", "space_group": "C2/m", "property": "band gap", "method": {"name": "HSE06, without phonons or spin–orbit coupling", "program": "dft", "known_error": "In our tests on 44 magnetic insulators of 3d metals, HSE06 missed the measured gap, mostly an edge of absorption, by 0.7 eV on average, and was usually too wide."}, "notes": ["HSE06's band edges were sought on its k-mesh, at points where the ground state's bands lie at or near their edges, and where its own levels pointed to a narrower gap. So a place that symmetry doesn't fix is usually taken from those bands, and is only rough.", "Coordinates of k are in the reciprocal axes of the conventional cell.", "The remaining notes are on the crystal's structure and ground state.", "r²SCAN can choose the wrong magnetic order, or give one to a crystal that really has none."], "structure": {"cell": {"a": 14.544, "b": 3.382, "c": 3.894, "beta": 102.95}, "sites": [["Cr", "4i", 0.1925, 0, 0.1993], ["O", "4i", 0.2216, 0, 0.7265], ["Se", "4i", 0.431, 0, 0.7735]], "relaxed_in": "r²SCAN", "starting_structure": "a calculated one from the Alexandria database"}, "values": {"band_gap_eV": 1.83, "gap_type": "indirect", "valence_top_at": "zone-boundary point k = (1, 0, 0)", "conduction_bottom_at": "near k = (1, 0.33, −0.5)", "least_direct_gap_eV": 2.09, "least_direct_gap_at": "zone-boundary point k = (0, 0, 0.5)"}, "ground_state": {"method": "r²SCAN", "program": "dft", "energy_above_hull_meV_per_atom": 190, "band_gap_eV": 1.21, "magnetic_order": "antiferromagnetic"}, "run_times": {"this_property": ["HSE06 single point with band energies (6 atoms, 72 k-points, bands at 7 k-points, spin-polarised): 27 s on 16 vCPUs (AMD EPYC)."]}}